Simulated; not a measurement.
{"title": "Ni dissolved in Hf", "series": ["Guests in Hf, between the sites", "Guests in Hf, on the host's site", "Ni in elemental metals, between the sites", "Ni in elemental metals, on the host's site"], "method": "Plane-wave PAW DFT in our DFT code, in a neutral periodic cell of the ideal crystal, of fixed size, at 0 K, with no zero-point energy or spin–orbit coupling. The learned potential PET-MAD-S 1.6 proposed starting structures, and gives none of the values. r²SCAN relaxed them with quicker settings: a 2×2×2 k-mesh, a smearing of 0.2 eV, coarser grids, larger cores for a host's late metals, and plane waves that fade out around 390 eV. r²SCAN's energies are single points at those structures, on a 5×5×5 mesh (interpolated from a coarser one) with that cutoff at 510 eV and a search for lower electronic and magnetic states, and are extrapolated from a smearing of 0.1 eV to none. PBEsol, RPBE and optB86b-vdW gave single points on the coarse mesh, with spin only where r²SCAN has moments and with those structures stretched to each one's own lattice, and take r²SCAN's correction for the mesh.", "definitions": "A solution energy is that of putting one guest atom in the crystal, and is positive where that costs energy. The guest comes from face-centred cubic Ni, whose atoms' moments, in μB, are 0.7 in r²SCAN, 0.6 in PBEsol, 0.7 in RPBE and 0.6 in optB86b-vdW. A removed host atom joins the host. A relaxation volume is by how much the defect would swell the crystal at a fixed shape (which the bulk modulus also assumes), from the cell's pressure. The strain energy is roughly what that swelling would take off the solution energy, and hasn't been taken off. A route's highest saddle includes the making of any vacancy, and so is its activation energy in equilibrium, along its easiest direction. Routes and sites that aren't listed aren't compared, and may be lower.", "known_errors": "These solution energies haven't been checked against measurements. Fast diffusers' activation energies in Ti and Zr were on average 24% off the measured ones. That misses our mark for the values. In metals, solutes' activation energies by vacancies were on average 6% off the measured ones, and their differences 74%. That misses our mark for the differences. In tests, a final mesh 1.6 times as dense moved 9 solution energies by 0.03 eV on average (0.9% of their size, and 0.06 eV at most). Cells of twice the size moved 15 solution energies by 0.05 eV on average (1.4% of their size, and 0.19 eV at most). VASP in our DFT code's place moved 9 solution energies by 0.01 eV on average (0.3% of their size, and 0.03 eV at most).", "doubts": ["Some of these results are doubtful; see the notes after them."], "host": {"name": "Hf", "structure": "hexagonal close-packed", "space_group": "P6_3/mmc (194)", "r²SCAN lattice constants, Å": [3.199, 3.199, 5.047], "r²SCAN bulk modulus, GPa": 110, "supercell": "96 sites, at least 12.79 Å from their images"}, "sites": {"on the Hf site": {"solution energy, eV": {"r²SCAN": 0.7, "PBEsol": 0.5, "RPBE": 0.45, "optB86b-vdW": 0.44}, "agreement": "r²SCAN, PBEsol, RPBE and optB86b-vdW put it from 0.44 to 0.70 eV, a spread of 37% of r²SCAN's value.", "in r²SCAN": {"guest's nearest atoms' distances, Å": {"Hf": [2.67, 2.67, 2.95, 2.95, 2.96, 2.96, 3.21, 3.21, 3.41, 3.42]}, "guest's moment, μB": 0.0, "relaxation volume, Å³": -10.4, "those distances in the perfect crystal, Å": {"Hf": [3.13, 3.13, 3.13, 3.13, 3.13, 3.13, 3.2, 3.2, 3.2, 3.2, 3.2, 3.2]}, "guest's distance from the site, Å": 0.61, "largest move of a host atom, Å": 0.11, "strain energy of the fixed cell, eV": 0.02, "atoms around the guest (x y z from it, Å)": "Hf -1.55 -2.18 0.00; Hf 1.56 -2.17 0.00; Hf -1.57 -0.29 -2.48; Hf -1.57 -0.29 2.48; Hf 1.58 -0.29 -2.49; Hf 1.58 -0.29 2.49; Hf 3.14 0.66 0.00; Hf -3.15 0.66 0.00; Hf 0.00 2.39 -2.44; Hf 0.00 2.39 2.44"}}, "added, as an interstitial": {"solution energy, eV": {"r²SCAN": 1.25, "PBEsol": 1.2, "RPBE": 1.18, "optB86b-vdW": 1.18}, "agreement": "r²SCAN, PBEsol, RPBE and optB86b-vdW put it from 1.18 to 1.25 eV, a spread of 6% of r²SCAN's value.", "in r²SCAN": {"form": "The guest lies off the sites, 1.8 Å from the nearest.", "guest's nearest atoms' distances, Å": {"Hf": [2.35, 2.39, 2.39, 2.55, 2.55, 2.74]}, "guest's moment, μB": 0.0, "relaxation volume, Å³": 15.8, "atoms around the guest (x y z from it, Å)": "Hf -1.45 0.83 1.66; Hf -1.18 -1.39 -1.53; Hf 0.62 1.72 -1.53; Hf 2.10 0.61 1.29; Hf 0.52 -2.13 1.29; Hf 2.07 -1.20 -1.34; Hf -2.57 1.48 -1.14; Hf 0.42 3.34 1.19", "strain energy of the fixed cell, eV": 0.04}}}, "compared": {"lowest of these sites": {"r²SCAN": "Hf site", "PBEsol": "Hf site", "RPBE": "Hf site", "optB86b-vdW": "Hf site"}, "each route's highest saddle over the guest on its lowest site, eV": {"as an interstitial": {"r²SCAN": 0.82, "PBEsol": 1.07, "RPBE": 1.08, "optB86b-vdW": 1.12}, "by vacancies": {"r²SCAN": 3.14, "PBEsol": 2.97, "RPBE": 2.78, "optB86b-vdW": 2.9}}, "lowest of these routes": {"r²SCAN": "as an interstitial", "PBEsol": "as an interstitial", "RPBE": "as an interstitial", "optB86b-vdW": "as an interstitial"}}, "notes_on_the_results": {"doubts": ["The route as an interstitial has doubts, which its own record lists."]}, "run_times": ["r²SCAN relaxation of the perfect supercell, in our DFT code (96 atoms): 105 s on 16 vCPUs (AMD EPYC).", "r²SCAN single points at the full cutoff, on the fine mesh with a search for lower electronic states, and on the coarse mesh, in our DFT code, 2 runs (96 atoms): 1,486 to 2,611 s each on 32 vCPUs (AMD EPYC).", "single points in PBEsol, RPBE, optB86b-vdW, in our DFT code, 2 runs (96 atoms): 518 to 652 s each on 8 vCPUs (AMD EPYC).", "relaxations of a reference crystal or molecule in each functional, in our DFT code, 4 runs (1 to 2 atoms): 7 to 22 s each on 8 vCPUs (AMD EPYC).", "a search for single sites' forms with the learned potential PET-MAD-S 1.6, which only proposes structures (96 atoms): 82 s on 4 vCPUs (AMD EPYC).", "r²SCAN relaxations of one site, in our DFT code (96 atoms): 2,622 s on 8 vCPUs (Intel Xeon).", "a search for forms and paths with the learned potential PET-MAD-S 1.6, which only proposes structures (97 atoms): 476 s on 8 vCPUs (Intel Xeon).", "a stretch of the search for the lowest path, which is many r²SCAN relaxations and elastic bands, in our DFT code, 9 runs (97 atoms): 2,090 to 4,556 s each on 16 vCPUs (AMD EPYC, Intel Xeon).", "r²SCAN single points at the full cutoff, on the fine mesh with a search for lower electronic states, and on the coarse mesh, in our DFT code, 3 runs (97 atoms): 65 to 77 s each on one H100.", "single points in PBEsol, RPBE, optB86b-vdW, in our DFT code (97 atoms): 44 s on one H100."]}